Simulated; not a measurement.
{"formula": "Sr2InSnSe5", "space_group": "Cmc2_1", "property": "electric field gradients and quadrupole couplings", "method": {"name": "r²SCAN+rVV10", "program": "dft", "known_error": "In our tests on 74 crystals, 83 quadrupole couplings of various elements lay typically 10% from the measured ones, and within 25% four times in five, though small ones can be far off."}, "notes": ["The gradients are for atoms at rest. Vzz is the tensor's principal value of largest size. A coupling is the size of eQVzz/h, for the isotope's tabulated quadrupole moment Q (Stone, IAEA, INDC(NDS)-0833, 2021). A site's number counts its element's sites in the structure's order.", "Spin–orbit coupling is left out, which can move the gradients at and beside In and Sn. In our tests it moved some heavy elements' by next to nothing, and Bi's in Bi₂Se₃ by over half."], "caution": "Some of these results are doubtful; see the notes after them.", "structure": {"cell": {"a": 4.165, "b": 18.614, "c": 12.763}, "sites": [["Sr", "4a", 0, 0.1097, 0], ["Sr", "4a", 0, 0.127, 0.3695], ["In", "4a", 0, 0.4392, 0.2322], ["Sn", "4a", 0, 0.2218, 0.6542], ["Se", "4a", 0, 0.0478, 0.6141], ["Se", "4a", 0, 0.2782, 0.0052], ["Se", "4a", 0, 0.3066, 0.3115], ["Se", "4a", 0, 0.3629, 0.6805], ["Se", "4a", 0, 0.4975, 0.9077]], "relaxed_in": "r²SCAN+rVV10", "starting_structure": "a calculated one from the Alexandria database"}, "values": {"sites": {"Sr1": {"Vzz_1e21_V_per_m2": -3.67, "asymmetry": 0.51, "isotope": "87Sr", "quadrupole_coupling_size_MHz": 27.1, "highest_NQR_line_MHz": 4.42}, "Sr2": {"Vzz_1e21_V_per_m2": -2.01, "asymmetry": 0.74, "isotope": "87Sr", "quadrupole_coupling_size_MHz": 14.8, "highest_NQR_line_MHz": 2.36}, "In": {"Vzz_1e21_V_per_m2": 8.48, "asymmetry": 0.73, "Vzz_axis": "towards a neighbouring Se", "isotope": "115In", "quadrupole_coupling_size_MHz": 158, "highest_NQR_line_MHz": 25.2}, "Sn": {"Vzz_1e21_V_per_m2": -5.19, "asymmetry": 0.33}, "Se1": {"Vzz_1e21_V_per_m2": -18.4, "asymmetry": 0.8}, "Se2": {"Vzz_1e21_V_per_m2": -19.7, "asymmetry": 0.4}, "Se3": {"Vzz_1e21_V_per_m2": -6.86, "asymmetry": 0.14}, "Se4": {"Vzz_1e21_V_per_m2": 22.1, "asymmetry": 0.23}, "Se5": {"Vzz_1e21_V_per_m2": 21.9, "asymmetry": 0.06}}}, "ground_state": {"method": "r²SCAN+rVV10", "program": "dft", "energy_above_hull_meV_per_atom": 39, "magnetic_order": "none"}, "notes_on_the_results": {"notes": ["By Löwdin's projections, In's p orbital along the axis of Vzz holds 0.51 electrons, and the two across it 0.56 each on average. These counts move charge from anions to cations, so they compare only between sites with like neighbours, and to about 0.03 electron. In our tests an imbalance of under 0.2 electron followed the gradient poorly.", "At Sr1, Sr2, Sn, Se1, Se2, Se3, Se4 and Se5, a coarser mesh of k-points may change the gradient by up to a quarter, or by 0.04 × 10²¹ V/m² where it is small."]}, "run_times": {"this_property": ["r²SCAN+rVV10 single point with electric field gradients, 2 runs (18 atoms): 48 s (180 k-points) and 72 s (432 k-points) on 16 vCPUs (AMD EPYC).", "r²SCAN+rVV10 single point (18 atoms, 180 k-points): 67 s on 16 vCPUs (AMD EPYC).", "Together these used 50 vCPU-minutes."]}}